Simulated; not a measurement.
{"series": "The ions of HfCp2Brₙ, in the gas", "what_changes": "the number of Br ligands, n", "about": "These values are gathered from the members' own records, and the series may have further members that aren't given here. A pair of members is compared in the methods that have both. The methods disagree on it if two put it in opposite orders, each by more than any stated margin, and it's otherwise too close to tell if one is within that margin. Signs are counted likewise. A percentage is null where the mean size is within the margin. Agreement between methods doesn't show that they're right.", "quantities": [{"quantity": "the vertical ionisation energy, in eV", "methods_and_checks": ["Single points in PySCF, in a triple-zeta basis with diffuse functions (quadruple zeta for CCSD(T)), on ωB97X-D3(BJ) structures, with a shared spin–orbit shift and, unless the value is vertical, zero-point energy. A member may never have been made. The check that follows covers only the members that are marked as within it. On 24 measured vertical ionisation energies of transition metals' compounds (d⁰ and d¹⁰ halides and oxides, metallocenes and two carbonyls), ωB97M-V is off by a mean of 0.22 eV (2.3%), which passes the limit of 5% that was set beforehand, as do its trends."], "members": [{"member": "HfCp2", "note": "The singlet of HfCp2 lies too close to its triplet to be sure of its spin.", "ωB97M-V": 5.37, "PBE0-D3(BJ)": 5.5, "r²SCAN-D4": 5.61, "B2GP-PLYP-D3(BJ)": 5.45}, {"member": "HfCp2Br", "ωB97M-V": 5.93, "PBE0-D3(BJ)": 5.95, "r²SCAN-D4": 6.04, "B2GP-PLYP-D3(BJ)": 5.88}, {"member": "HfCp2Br2", "ωB97M-V": 8.63, "PBE0-D3(BJ)": 8.22, "r²SCAN-D4": 8.02, "B2GP-PLYP-D3(BJ)": 8.39}], "agreement": {"margin": 0.05, "all methods": {"on_each_member's_sign": {"agree": 3, "disagree": 0}, "on_each_pair's_order": {"agree": 3, "disagree": 0}}, "PBE0-D3(BJ) against ωB97M-V": {"on_each_member's_sign": {"agree": 3, "disagree": 0}, "on_each_pair's_order": {"agree": 3, "disagree": 0}, "mean_difference": -0.0867, "mean_absolute_difference_as_percent_of_the_mean_size": 2.8, "mean_absolute_difference_in_changes_between_members_as_percent_of_their_mean_size": 16.6}, "r²SCAN-D4 against ωB97M-V": {"on_each_member's_sign": {"agree": 3, "disagree": 0}, "on_each_pair's_order": {"agree": 3, "disagree": 0}, "mean_difference": -0.0867, "mean_absolute_difference_as_percent_of_the_mean_size": 4.8, "mean_absolute_difference_in_changes_between_members_as_percent_of_their_mean_size": 26.1}, "B2GP-PLYP-D3(BJ) against ωB97M-V": {"on_each_member's_sign": {"agree": 3, "disagree": 0}, "on_each_pair's_order": {"agree": 3, "disagree": 0}, "mean_difference": -0.07, "mean_absolute_difference_as_percent_of_the_mean_size": 1.9, "mean_absolute_difference_in_changes_between_members_as_percent_of_their_mean_size": 9.8}}}, {"quantity": "the adiabatic ionisation energy, in eV", "methods_and_checks": ["Single points in PySCF, in a triple-zeta basis with diffuse functions (quadruple zeta for CCSD(T)), on ωB97X-D3(BJ) structures, with a shared spin–orbit shift and, unless the value is vertical, zero-point energy. A member may never have been made. Each ion has the lowest form that any start reached. Other isomers weren't searched for, and may lie lower. The check that follows covers only the members that are marked as within it. On 23 measured adiabatic ionisation energies of transition metals' compounds (small oxides, carbonyls, Cp compounds and three monofluorides), ωB97M-V is off by a mean of 0.22 eV (2.9%), which passes the limit of 5% that was set beforehand, as do its trends."], "members": [{"member": "HfCp2", "note": "The singlet of HfCp2 lies too close to its triplet to be sure of its spin.", "ωB97M-V": 5.23, "PBE0-D3(BJ)": 5.31, "r²SCAN-D4": 5.39, "B2GP-PLYP-D3(BJ)": 5.29}, {"member": "HfCp2Br", "ωB97M-V": 5.9, "PBE0-D3(BJ)": 5.91, "r²SCAN-D4": 6.0, "B2GP-PLYP-D3(BJ)": 5.86}, {"member": "HfCp2Br2", "ωB97M-V": 8.39, "PBE0-D3(BJ)": 8.07, "r²SCAN-D4": 7.89, "B2GP-PLYP-D3(BJ)": 8.23}], "agreement": {"margin": 0.05, "all methods": {"on_each_member's_sign": {"agree": 3, "disagree": 0}, "on_each_pair's_order": {"agree": 3, "disagree": 0}}, "PBE0-D3(BJ) against ωB97M-V": {"on_each_member's_sign": {"agree": 3, "disagree": 0}, "on_each_pair's_order": {"agree": 3, "disagree": 0}, "mean_difference": -0.0767, "mean_absolute_difference_as_percent_of_the_mean_size": 2.1, "mean_absolute_difference_in_changes_between_members_as_percent_of_their_mean_size": 12.7}, "r²SCAN-D4 against ωB97M-V": {"on_each_member's_sign": {"agree": 3, "disagree": 0}, "on_each_pair's_order": {"agree": 3, "disagree": 0}, "mean_difference": -0.08, "mean_absolute_difference_as_percent_of_the_mean_size": 3.9, "mean_absolute_difference_in_changes_between_members_as_percent_of_their_mean_size": 20.9}, "B2GP-PLYP-D3(BJ) against ωB97M-V": {"on_each_member's_sign": {"agree": 3, "disagree": 0}, "on_each_pair's_order": {"agree": 3, "disagree": 0}, "mean_difference": -0.0467, "mean_absolute_difference_as_percent_of_the_mean_size": 1.3, "mean_absolute_difference_in_changes_between_members_as_percent_of_their_mean_size": 7.0}}}, {"quantity": "the adiabatic electron affinity, in eV", "methods_and_checks": ["Single points in PySCF, in a triple-zeta basis with diffuse functions (quadruple zeta for CCSD(T)), on ωB97X-D3(BJ) structures, with a shared spin–orbit shift and, unless the value is vertical, zero-point energy. A member may never have been made. Each ion has the lowest form that any start reached. Other isomers weren't searched for, and may lie lower. The check that follows covers only the members that are marked as within it. On 36 measured adiabatic electron affinities of transition metals' compounds (mostly oxides and carbonyls, with only two halides), ωB97M-V is off by a mean of 0.20 eV (9.8%), which passes the limit of 12% that was set beforehand, as do its trends."], "members": [{"member": "HfCp2", "note": "HfCp2⁻ holds its electron so weakly that more diffuse functions might bind it markedly more. The singlet of HfCp2 lies too close to its triplet to be sure of its spin.", "ωB97M-V": 0.09, "PBE0-D3(BJ)": 0.3, "r²SCAN-D4": 0.37, "B2GP-PLYP-D3(BJ)": 0.19}, {"member": "HfCp2Br", "ωB97M-V": 0.46, "PBE0-D3(BJ)": 0.47, "r²SCAN-D4": 0.51, "B2GP-PLYP-D3(BJ)": 0.55}, {"member": "HfCp2Br2", "ωB97M-V": 0.83, "PBE0-D3(BJ)": 0.83, "r²SCAN-D4": 0.86, "B2GP-PLYP-D3(BJ)": 0.72}], "agreement": {"margin": 0.05, "all methods": {"on_each_member's_sign": {"agree": 3, "disagree": 0}, "on_each_pair's_order": {"agree": 3, "disagree": 0}}, "PBE0-D3(BJ) against ωB97M-V": {"on_each_member's_sign": {"agree": 3, "disagree": 0}, "on_each_pair's_order": {"agree": 3, "disagree": 0}, "mean_difference": 0.0733, "mean_absolute_difference_as_percent_of_the_mean_size": 15.9, "mean_absolute_difference_in_changes_between_members_as_percent_of_their_mean_size": 28.4}, "r²SCAN-D4 against ωB97M-V": {"on_each_member's_sign": {"agree": 3, "disagree": 0}, "on_each_pair's_order": {"agree": 3, "disagree": 0}, "mean_difference": 0.12, "mean_absolute_difference_as_percent_of_the_mean_size": 26.1, "mean_absolute_difference_in_changes_between_members_as_percent_of_their_mean_size": 33.8}, "B2GP-PLYP-D3(BJ) against ωB97M-V": {"on_each_member's_sign": {"agree": 3, "disagree": 0}, "on_each_pair's_order": {"agree": 3, "disagree": 0}, "mean_difference": 0.0267, "mean_absolute_difference_as_percent_of_the_mean_size": 21.7, "mean_absolute_difference_in_changes_between_members_as_percent_of_their_mean_size": 28.4}}}, {"quantity": "the peak of the total cross section for ionisation by electrons, in Å²", "methods_and_checks": ["The binary-encounter-Bethe (BEB) model, on PySCF's Hartree–Fock orbitals with its threshold moved to DFT's ionisation energy, or on G₀W₀'s levels from ωB97X-D3(BJ). Both have core potentials beyond Ne. On 1 measured peak cross section of a transition metal's compound, BEB on Hartree–Fock's levels is off by 0.30 Å² (2.0%), but that is too few to judge."], "members": [{"member": "HfCp2", "note": "The singlet of HfCp2 lies too close to its triplet to be sure of its spin.", "BEB on Hartree–Fock's levels": 27.5, "BEB on G₀W₀'s levels": 31.4}, {"member": "HfCp2Br", "BEB on Hartree–Fock's levels": 30.0, "BEB on G₀W₀'s levels": 34.0}, {"member": "HfCp2Br2", "BEB on Hartree–Fock's levels": 32.5, "BEB on G₀W₀'s levels": 37.3}], "agreement": {"BEB on G₀W₀'s levels against BEB on Hartree–Fock's levels": {"on_each_member's_sign": {"agree": 3, "disagree": 0}, "on_each_pair's_order": {"agree": 3, "disagree": 0}, "mean_difference": 4.23, "mean_absolute_difference_as_percent_of_the_mean_size": 14.1, "mean_absolute_difference_in_changes_between_members_as_percent_of_their_mean_size": 18.0}}}, {"quantity": "the mean static electronic polarisability, in Å³", "methods_and_checks": ["ωB97M-V without its VV10 term, in PySCF, with all electrons in x2c-TZVPPall and diffuse functions. The polarisability is the electronic part alone, from the dipole in small static fields. The check that follows covers only the members that are marked as within it. On 16 measured polarisabilities (of hydrides, halides, three metallocenes and OsO4), ωB97M-V is off by a mean of 0.31 Å³ (3.6%), which passes the limit of 6% that was set beforehand, as do its trends."], "members": [{"member": "HfCp2", "note": "The singlet of HfCp2 lies too close to its triplet to be sure of its spin.", "ωB97M-V": 23.3}, {"member": "HfCp2Br", "ωB97M-V": 23.8}, {"member": "HfCp2Br2", "ωB97M-V": 26.6}]}]}